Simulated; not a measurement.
{"series": "Ions by the loss of X from ZrX4, in the gas", "what_changes": "the ligand X", "about": "These values are gathered from the members' own records, and the series may have further members that aren't given here. A pair of members is compared in the methods that have both. The methods disagree on it if two put it in opposite orders, each by more than any stated margin, and it's otherwise too close to tell if one is within that margin. Signs are counted likewise. A percentage is null where the mean size is within the margin. Agreement between methods doesn't show that they're right.", "quantities": [{"quantity": "the threshold at 0 K of dissociative attachment, with the electron on what is lost, in eV", "methods_and_checks": ["A threshold is the least energy that an electron has to bring for the parts at rest, with no barrier or resonance calculated, and a negative one means that the step gives out energy. Single points in PySCF, in a triple-zeta basis with diffuse functions (quadruple zeta for CCSD(T)), on ωB97X-D3(BJ) structures, with a shared spin–orbit shift and, unless the value is vertical, zero-point energy. A member may never have been made. Each ion has the lowest form that any start reached. Other isomers weren't searched for, and may lie lower. Thresholds of attachment aren't checked against measurements."], "members": [{"member": "e⁻ + ZrH4 → ZrH3 + H⁻ (X = H)", "ωB97M-V": 2.31, "PBE0-D3(BJ)": 2.35, "r²SCAN-D4": 2.3, "B2GP-PLYP-D3(BJ)": 2.49, "CCSD(T)": 2.36}, {"member": "e⁻ + ZrMe4 → ZrMe3 + CH3⁻ (X = Me)", "ωB97M-V": 3.18, "PBE0-D3(BJ)": 3.19, "r²SCAN-D4": 3.12, "B2GP-PLYP-D3(BJ)": 3.23, "CCSD(T)": 3.16}, {"member": "e⁻ + ZrEt4 → ZrEt3 + C2H5⁻ (X = Et)", "ωB97M-V": 3.24, "PBE0-D3(BJ)": 3.22, "r²SCAN-D4": 3.14, "B2GP-PLYP-D3(BJ)": 3.32}, {"member": "e⁻ + Zr(vinyl)4 → Zr(vinyl)3 + C2H3⁻ (X = vinyl, vinyl)", "note": "Zr(vinyl)3 has 3 further Zr–C contacts at a bonding distance (2.49, 2.52, 2.55 Å) and 3 further Zr–H contacts at a bonding distance (2.19, 2.24, 2.29 Å).", "ωB97M-V": 2.54, "PBE0-D3(BJ)": 2.57, "r²SCAN-D4": 2.54, "B2GP-PLYP-D3(BJ)": 2.73, "CCSD(T)": 2.6}, {"member": "e⁻ + Zr(SiH3)4 → Zr(SiH3)3 + SiH3⁻ (X = SiH3, silyl)", "ωB97M-V": 0.84, "PBE0-D3(BJ)": 0.96, "r²SCAN-D4": 0.93, "B2GP-PLYP-D3(BJ)": 1.14, "CCSD(T)": 1.0}, {"member": "e⁻ + ZrF4 → ZrF3 + F⁻ (X = F)", "ωB97M-V": 3.37, "PBE0-D3(BJ)": 3.35, "r²SCAN-D4": 3.42, "B2GP-PLYP-D3(BJ)": 3.35, "CCSD(T)": 3.41}, {"member": "e⁻ + ZrCl4 → ZrCl3 + Cl⁻ (X = Cl)", "ωB97M-V": 1.27, "PBE0-D3(BJ)": 1.34, "r²SCAN-D4": 1.37, "B2GP-PLYP-D3(BJ)": 1.43, "CCSD(T)": 1.36}, {"member": "e⁻ + ZrBr4 → ZrBr3 + Br⁻ (X = Br)", "ωB97M-V": 0.83, "PBE0-D3(BJ)": 0.93, "r²SCAN-D4": 0.95, "B2GP-PLYP-D3(BJ)": 1.09, "CCSD(T)": 0.93}, {"member": "e⁻ + ZrI4 → ZrI3 + I⁻ (X = I)", "ωB97M-V": 0.28, "PBE0-D3(BJ)": 0.45, "r²SCAN-D4": 0.41, "B2GP-PLYP-D3(BJ)": 0.72, "CCSD(T)": 0.43}, {"member": "e⁻ + Zr(NCO)4 → Zr(NCO)3 + NCO⁻ (X = NCO, isocyanato)", "ωB97M-V": 1.61, "PBE0-D3(BJ)": 1.7, "r²SCAN-D4": 1.72, "B2GP-PLYP-D3(BJ)": 1.73}, {"member": "e⁻ + Zr(NH2)4 → Zr(NH2)3 + NH2⁻ (X = NH2, amido)", "ωB97M-V": 3.6, "PBE0-D3(BJ)": 3.56, "r²SCAN-D4": 3.48, "B2GP-PLYP-D3(BJ)": 3.61, "CCSD(T)": 3.53}, {"member": "e⁻ + Zr(NHMe)4 → Zr(NHMe)3 + NHMe⁻ (X = NHMe, methylamido)", "ωB97M-V": 3.56, "PBE0-D3(BJ)": 3.48, "r²SCAN-D4": 3.41, "B2GP-PLYP-D3(BJ)": 3.62}, {"member": "e⁻ + Zr(NMe2)4 → Zr(NMe2)3 + NMe2⁻ (X = NMe2, dimethylamido)", "ωB97M-V": 3.32, "PBE0-D3(BJ)": 3.24, "r²SCAN-D4": 3.11, "B2GP-PLYP-D3(BJ)": 3.41}, {"member": "e⁻ + Zr(NEtMe)4 → Zr(NEtMe)3 + NEtMe⁻ (X = NEtMe, ethylmethylamido)", "ωB97M-V": 3.28, "PBE0-D3(BJ)": 3.17, "r²SCAN-D4": 3.03, "B2GP-PLYP-D3(BJ)": 3.37}, {"member": "e⁻ + Zr(NEt2)4 → Zr(NEt2)3 + NEt2⁻ (X = NEt2, diethylamido)", "ωB97M-V": 3.18, "PBE0-D3(BJ)": 3.06, "r²SCAN-D4": 2.86, "B2GP-PLYP-D3(BJ)": 3.25}, {"member": "e⁻ + Zr(OH)4 → Zr(OH)3 + OH⁻ (X = OH, hydroxo)", "ωB97M-V": 3.68, "PBE0-D3(BJ)": 3.65, "r²SCAN-D4": 3.63, "B2GP-PLYP-D3(BJ)": 3.66, "CCSD(T)": 3.64}, {"member": "e⁻ + Zr(OMe)4 → Zr(OMe)3 + OCH3⁻ (X = OMe, methoxo)", "ωB97M-V": 3.35, "PBE0-D3(BJ)": 3.27, "r²SCAN-D4": 3.21, "B2GP-PLYP-D3(BJ)": 3.42, "CCSD(T)": 3.39}, {"member": "e⁻ + Zr(OEt)4 → Zr(OEt)3 + OEt⁻ (X = OEt, ethoxo)", "ωB97M-V": 3.26, "PBE0-D3(BJ)": 3.18, "r²SCAN-D4": 3.09, "B2GP-PLYP-D3(BJ)": 3.32}, {"member": "e⁻ + Zr(OiPr)4 → Zr(OiPr)3 + OiPr⁻ (X = OiPr, isopropoxo)", "ωB97M-V": 3.22, "PBE0-D3(BJ)": 3.15, "r²SCAN-D4": 3.04, "B2GP-PLYP-D3(BJ)": 3.28}, {"member": "e⁻ + Zr(OtBu)4 → Zr(OtBu)3 + OtBu⁻ (X = OtBu, tert-butoxo)", "ωB97M-V": 3.27, "PBE0-D3(BJ)": 3.21, "r²SCAN-D4": 3.08, "B2GP-PLYP-D3(BJ)": 3.33}, {"member": "e⁻ + Zr(SH)4 → Zr(SH)3 + SH⁻ (X = SH, sulfanyl)", "ωB97M-V": 1.5, "PBE0-D3(BJ)": 1.6, "r²SCAN-D4": 1.58, "B2GP-PLYP-D3(BJ)": 1.74, "CCSD(T)": 1.58}, {"member": "e⁻ + Zr(SMe)4 → Zr(SMe)3 + SMe⁻ (X = SMe, methanethiolato)", "ωB97M-V": 1.84, "PBE0-D3(BJ)": 1.93, "r²SCAN-D4": 1.87, "B2GP-PLYP-D3(BJ)": 2.09}], "agreement": {"margin": 0.05, "all methods": {"on_each_member's_sign": {"agree": 22, "disagree": 0}, "on_each_pair's_order": {"agree": 194, "disagree": 3, "too_close_to_tell": 34}}, "PBE0-D3(BJ) against ωB97M-V": {"on_each_member's_sign": {"agree": 22, "disagree": 0}, "on_each_pair's_order": {"agree": 204, "disagree": 0, "too_close_to_tell": 27}, "mean_difference": 0.00136, "mean_absolute_difference_as_percent_of_the_mean_size": 2.8, "mean_absolute_difference_in_changes_between_members_as_percent_of_their_mean_size": 8.5}, "r²SCAN-D4 against ωB97M-V": {"on_each_member's_sign": {"agree": 22, "disagree": 0}, "on_each_pair's_order": {"agree": 203, "disagree": 1, "too_close_to_tell": 27}, "mean_difference": -0.0564, "mean_absolute_difference_as_percent_of_the_mean_size": 4.7, "mean_absolute_difference_in_changes_between_members_as_percent_of_their_mean_size": 13.6}, "B2GP-PLYP-D3(BJ) against ωB97M-V": {"on_each_member's_sign": {"agree": 22, "disagree": 0}, "on_each_pair's_order": {"agree": 204, "disagree": 0, "too_close_to_tell": 27}, "mean_difference": 0.127, "mean_absolute_difference_as_percent_of_the_mean_size": 5.1, "mean_absolute_difference_in_changes_between_members_as_percent_of_their_mean_size": 10.8}, "CCSD(T) against ωB97M-V": {"on_each_member's_sign": {"agree": 12, "disagree": 0}, "on_each_pair's_order": {"agree": 64, "disagree": 0, "too_close_to_tell": 2}, "mean_difference": 0.0533, "mean_absolute_difference_as_percent_of_the_mean_size": 3.4, "mean_absolute_difference_in_changes_between_members_as_percent_of_their_mean_size": 5.7}}}, {"quantity": "the threshold at 0 K of dissociative ionisation, in eV", "methods_and_checks": ["A threshold is the least energy that an electron has to bring for the parts at rest, with no barrier or resonance calculated, and a negative one means that the step gives out energy. Single points in PySCF, in a triple-zeta basis with diffuse functions (quadruple zeta for CCSD(T)), on ωB97X-D3(BJ) structures, with a shared spin–orbit shift and, unless the value is vertical, zero-point energy. A member may never have been made. Each ion has the lowest form that any start reached. Other isomers weren't searched for, and may lie lower. The check that follows covers only the members that are marked as within it. On 16 measured thresholds of dissociative ionisation (of halomethanes, three hydrides and three carbonyls), ωB97M-V is off by a mean of 0.25 eV (2.1%), which passes the limit of 3% that was set beforehand, as do its trends."], "members": [{"member": "e⁻ + ZrH4 → ZrH3⁺ + H + 2 e⁻ (X = H)", "ωB97M-V": 10.48, "PBE0-D3(BJ)": 10.39, "r²SCAN-D4": 10.49, "B2GP-PLYP-D3(BJ)": 10.43, "CCSD(T)": 10.5}, {"member": "e⁻ + ZrMe4 → ZrMe3⁺ + CH3 + 2 e⁻ (X = Me)", "ωB97M-V": 9.51, "PBE0-D3(BJ)": 9.39, "r²SCAN-D4": 9.27, "B2GP-PLYP-D3(BJ)": 9.46, "CCSD(T)": 9.55}, {"member": "e⁻ + ZrEt4 → ZrEt3⁺ (rearranged) + C2H5 + 2 e⁻ (X = Et)", "note": "ZrEt3⁺ has 3 new Zr–C contacts at a bonding distance (2.56 Å) and 3 new Zr–H contacts at a bonding distance (2.15 Å). So this value isn't comparable with an intact ion's.", "ωB97M-V": 7.87, "PBE0-D3(BJ)": 7.7, "r²SCAN-D4": 7.6, "B2GP-PLYP-D3(BJ)": 7.87}, {"member": "e⁻ + Zr(vinyl)4 → Zr(vinyl)3⁺ (rearranged) + C2H3 + 2 e⁻ (X = vinyl, vinyl)", "note": "Zr(vinyl)3⁺ has 1 new C–C contact at a bonding distance (1.45 Å). So this value isn't comparable with an intact ion's.", "ωB97M-V": 8.91, "PBE0-D3(BJ)": 8.52, "r²SCAN-D4": 8.56, "B2GP-PLYP-D3(BJ)": 9.05, "CCSD(T)": 9.14}, {"member": "e⁻ + Zr(SiH3)4 → Zr(SiH3)3⁺ (rearranged) + SiH3 + 2 e⁻ (X = SiH3, silyl)", "note": "Zr(SiH3)3⁺ has 3 new Zr–H contacts at a bonding distance (2.05 Å). So this value isn't comparable with an intact ion's.", "ωB97M-V": 7.95, "PBE0-D3(BJ)": 7.91, "r²SCAN-D4": 8.0, "B2GP-PLYP-D3(BJ)": 7.94, "CCSD(T)": 8.08}, {"member": "e⁻ + ZrF4 → ZrF3⁺ + F + 2 e⁻ (X = F)", "ωB97M-V": 14.59, "PBE0-D3(BJ)": 14.49, "r²SCAN-D4": 14.56, "B2GP-PLYP-D3(BJ)": 14.65, "CCSD(T)": 14.69}, {"member": "e⁻ + ZrCl4 → ZrCl3⁺ + Cl + 2 e⁻ (X = Cl)", "ωB97M-V": 12.74, "PBE0-D3(BJ)": 12.68, "r²SCAN-D4": 12.72, "B2GP-PLYP-D3(BJ)": 12.76, "CCSD(T)": 12.77}, {"member": "e⁻ + ZrBr4 → ZrBr3⁺ + Br + 2 e⁻ (X = Br)", "ωB97M-V": 11.81, "PBE0-D3(BJ)": 11.82, "r²SCAN-D4": 11.87, "B2GP-PLYP-D3(BJ)": 11.92, "CCSD(T)": 11.89}, {"member": "e⁻ + ZrI4 → ZrI3⁺ + I + 2 e⁻ (X = I)", "note": "The spin–orbit shift, which is only rough for a transition metal's ions, is 0.31 eV for this value.", "ωB97M-V": 10.76, "PBE0-D3(BJ)": 10.77, "r²SCAN-D4": 10.75, "B2GP-PLYP-D3(BJ)": 10.87, "CCSD(T)": 10.74}, {"member": "e⁻ + Zr(NCO)4 → Zr(NCO)3⁺ + NCO + 2 e⁻ (X = NCO, isocyanato)", "ωB97M-V": 12.37, "PBE0-D3(BJ)": 12.32, "r²SCAN-D4": 12.25, "B2GP-PLYP-D3(BJ)": 12.56}, {"member": "e⁻ + Zr(NH2)4 → Zr(NH2)3⁺ + NH2 + 2 e⁻ (X = NH2, amido)", "ωB97M-V": 9.99, "PBE0-D3(BJ)": 9.82, "r²SCAN-D4": 9.76, "B2GP-PLYP-D3(BJ)": 9.99, "CCSD(T)": 10.07}, {"member": "e⁻ + Zr(NHMe)4 → Zr(NHMe)3⁺ + NHMe + 2 e⁻ (X = NHMe, methylamido)", "ωB97M-V": 9.29, "PBE0-D3(BJ)": 9.11, "r²SCAN-D4": 9.02, "B2GP-PLYP-D3(BJ)": 9.29}, {"member": "e⁻ + Zr(NMe2)4 → Zr(NMe2)3⁺ + NMe2 + 2 e⁻ (X = NMe2, dimethylamido)", "ωB97M-V": 8.96, "PBE0-D3(BJ)": 8.78, "r²SCAN-D4": 8.66, "B2GP-PLYP-D3(BJ)": 8.94}, {"member": "e⁻ + Zr(NEtMe)4 → Zr(NEtMe)3⁺ (rearranged) + NEtMe + 2 e⁻ (X = NEtMe, ethylmethylamido)", "note": "Zr(NEtMe)3⁺ has 2 new Zr–C contacts at a bonding distance (2.74 Å). So this value isn't comparable with an intact ion's.", "ωB97M-V": 8.59, "PBE0-D3(BJ)": 8.38, "r²SCAN-D4": 8.27, "B2GP-PLYP-D3(BJ)": 8.56}, {"member": "e⁻ + Zr(OH)4 → Zr(OH)3⁺ + OH + 2 e⁻ (X = OH, hydroxo)", "ωB97M-V": 11.71, "PBE0-D3(BJ)": 11.55, "r²SCAN-D4": 11.57, "B2GP-PLYP-D3(BJ)": 11.75, "CCSD(T)": 11.81}, {"member": "e⁻ + Zr(OMe)4 → Zr(OMe)3⁺ + OCH3 + 2 e⁻ (X = OMe, methoxo)", "ωB97M-V": 10.69, "PBE0-D3(BJ)": 10.52, "r²SCAN-D4": 10.47, "B2GP-PLYP-D3(BJ)": 10.73, "CCSD(T)": 10.82}, {"member": "e⁻ + Zr(OEt)4 → Zr(OEt)3⁺ + OEt + 2 e⁻ (X = OEt, ethoxo)", "note": "OEt keeps 1 imaginary mode, of up to 64i cm⁻¹, which pushing the atoms that way didn't remove.", "ωB97M-V": 10.55, "PBE0-D3(BJ)": 10.35, "r²SCAN-D4": 10.3, "B2GP-PLYP-D3(BJ)": 10.6}, {"member": "e⁻ + Zr(OiPr)4 → Zr(OiPr)3⁺ + OiPr + 2 e⁻ (X = OiPr, isopropoxo)", "ωB97M-V": 10.56, "PBE0-D3(BJ)": 10.36, "r²SCAN-D4": 10.3, "B2GP-PLYP-D3(BJ)": 10.6}, {"member": "e⁻ + Zr(OtBu)4 → Zr(OtBu)3⁺ + OtBu + 2 e⁻ (X = OtBu, tert-butoxo)", "ωB97M-V": 10.59, "PBE0-D3(BJ)": 10.38, "r²SCAN-D4": 10.3, "B2GP-PLYP-D3(BJ)": 10.63}, {"member": "e⁻ + Zr(SH)4 → Zr(SH)3⁺ + SH + 2 e⁻ (X = SH, sulfanyl)", "ωB97M-V": 10.82, "PBE0-D3(BJ)": 10.75, "r²SCAN-D4": 10.72, "B2GP-PLYP-D3(BJ)": 10.83, "CCSD(T)": 10.84}, {"member": "e⁻ + Zr(SMe)4 → Zr(SMe)3⁺ (rearranged) + SMe + 2 e⁻ (X = SMe, methanethiolato)", "note": "Zr(SMe)3⁺ has 2 new Zr–H contacts at a bonding distance (2.16, 2.26 Å) and 1 new Zr–C contact at a bonding distance (2.60 Å). So this value isn't comparable with an intact ion's.", "ωB97M-V": 9.94, "PBE0-D3(BJ)": 9.85, "r²SCAN-D4": 9.82, "B2GP-PLYP-D3(BJ)": 10.0}], "agreement": {"margin": 0.05, "all methods": {"on_each_member's_sign": {"agree": 21, "disagree": 0}, "on_each_pair's_order": {"agree": 198, "disagree": 5, "too_close_to_tell": 7}}, "PBE0-D3(BJ) against ωB97M-V": {"on_each_member's_sign": {"agree": 21, "disagree": 0}, "on_each_pair's_order": {"agree": 201, "disagree": 0, "too_close_to_tell": 9}, "mean_difference": -0.135, "mean_absolute_difference_as_percent_of_the_mean_size": 1.3, "mean_absolute_difference_in_changes_between_members_as_percent_of_their_mean_size": 5.5}, "r²SCAN-D4 against ωB97M-V": {"on_each_member's_sign": {"agree": 21, "disagree": 0}, "on_each_pair's_order": {"agree": 200, "disagree": 3, "too_close_to_tell": 7}, "mean_difference": -0.163, "mean_absolute_difference_as_percent_of_the_mean_size": 1.7, "mean_absolute_difference_in_changes_between_members_as_percent_of_their_mean_size": 8.2}, "B2GP-PLYP-D3(BJ) against ωB97M-V": {"on_each_member's_sign": {"agree": 21, "disagree": 0}, "on_each_pair's_order": {"agree": 204, "disagree": 0, "too_close_to_tell": 6}, "mean_difference": 0.0357, "mean_absolute_difference_as_percent_of_the_mean_size": 0.5, "mean_absolute_difference_in_changes_between_members_as_percent_of_their_mean_size": 3.8}, "CCSD(T) against ωB97M-V": {"on_each_member's_sign": {"agree": 12, "disagree": 0}, "on_each_pair's_order": {"agree": 64, "disagree": 1, "too_close_to_tell": 1}, "mean_difference": 0.0783, "mean_absolute_difference_as_percent_of_the_mean_size": 0.8, "mean_absolute_difference_in_changes_between_members_as_percent_of_their_mean_size": 3.8}}}, {"quantity": "the threshold at 0 K of dissociative attachment, with the electron on what remains, in eV", "methods_and_checks": ["A threshold is the least energy that an electron has to bring for the parts at rest, with no barrier or resonance calculated, and a negative one means that the step gives out energy. Single points in PySCF, in a triple-zeta basis with diffuse functions (quadruple zeta for CCSD(T)), on ωB97X-D3(BJ) structures, with a shared spin–orbit shift and, unless the value is vertical, zero-point energy. A member may never have been made. Each ion has the lowest form that any start reached. Other isomers weren't searched for, and may lie lower. Thresholds of attachment aren't checked against measurements."], "members": [{"member": "e⁻ + ZrH4 → ZrH3⁻ + H (X = H)", "note": "The singlet of ZrH3⁻ lies too close to its triplet to be sure of its spin.", "ωB97M-V": 2.35, "PBE0-D3(BJ)": 2.16, "r²SCAN-D4": 2.16, "B2GP-PLYP-D3(BJ)": 2.37, "CCSD(T)": 2.37}, {"member": "e⁻ + ZrMe4 → ZrMe3⁻ + CH3 (X = Me)", "ωB97M-V": 2.78, "PBE0-D3(BJ)": 2.74, "r²SCAN-D4": 2.64, "B2GP-PLYP-D3(BJ)": 2.64, "CCSD(T)": 2.53}, {"member": "e⁻ + ZrEt4 → ZrEt3⁻ + C2H5 (X = Et)", "ωB97M-V": 2.53, "PBE0-D3(BJ)": 2.46, "r²SCAN-D4": 2.35, "B2GP-PLYP-D3(BJ)": 2.45}, {"member": "e⁻ + Zr(vinyl)4 → Zr(vinyl)3⁻ (rearranged) + C2H3 (X = vinyl, vinyl)", "note": "Zr(vinyl)3⁻ has 2 stretched or broken Zr–H bonds (2.92, 2.99 Å). So this value isn't comparable with an intact ion's. The methods disagree on the spin of Zr(vinyl)3⁻: the triplet is lower in r²SCAN-D4, by up to 0.02 eV. The relaxed Zr(vinyl)3⁻ is taken as the singlet in every method.", "ωB97M-V": 2.9, "PBE0-D3(BJ)": 2.71, "r²SCAN-D4": 2.62, "B2GP-PLYP-D3(BJ)": 2.82, "CCSD(T)": 2.71}, {"member": "e⁻ + Zr(SiH3)4 → Zr(SiH3)3⁻ + SiH3 (X = SiH3, silyl)", "ωB97M-V": 0.19, "PBE0-D3(BJ)": 0.23, "r²SCAN-D4": 0.16, "B2GP-PLYP-D3(BJ)": 0.49, "CCSD(T)": 0.35}, {"member": "e⁻ + ZrF4 → ZrF3⁻ + F (X = F)", "ωB97M-V": 5.7, "PBE0-D3(BJ)": 5.68, "r²SCAN-D4": 5.88, "B2GP-PLYP-D3(BJ)": 5.69, "CCSD(T)": 5.63}, {"member": "e⁻ + ZrCl4 → ZrCl3⁻ + Cl (X = Cl)", "note": "The methods disagree on the spin of ZrCl3⁻: the triplet is lower in PBE0-D3(BJ), by up to 0.02 eV. The relaxed ZrCl3⁻ is taken as the singlet in every method. In the reference determinant of B2GP-PLYP-D3(BJ), ZrCl3⁻ is a mixture of spins (⟨S²⟩ is 0.62, against 0.00 for a pure singlet), which makes B2GP-PLYP-D3(BJ) less sure.", "ωB97M-V": 3.44, "PBE0-D3(BJ)": 3.57, "r²SCAN-D4": 3.66, "B2GP-PLYP-D3(BJ)": 3.63, "CCSD(T)": 3.43}, {"member": "e⁻ + ZrBr4 → ZrBr3⁻ + Br (X = Br)", "note": "The singlet of ZrBr3⁻ lies too close to its triplet to be sure of its spin.", "ωB97M-V": 2.51, "PBE0-D3(BJ)": 2.68, "r²SCAN-D4": 2.8, "B2GP-PLYP-D3(BJ)": 2.92, "CCSD(T)": 2.71}, {"member": "e⁻ + ZrI4 → ZrI3⁻ + I (X = I)", "note": "The singlet of ZrI3⁻ lies too close to its triplet to be sure of its spin.", "ωB97M-V": 1.29, "PBE0-D3(BJ)": 1.59, "r²SCAN-D4": 1.62, "B2GP-PLYP-D3(BJ)": 1.97, "CCSD(T)": 1.6}, {"member": "e⁻ + Zr(NCO)4 → Zr(NCO)3⁻ + NCO (X = NCO, isocyanato)", "note": "The methods disagree on the spin of Zr(NCO)3⁻: the triplet is lower in PBE0-D3(BJ), by up to 0.02 eV. The relaxed Zr(NCO)3⁻ is taken as the singlet in every method. In the reference determinant of B2GP-PLYP-D3(BJ), Zr(NCO)3⁻ is a mixture of spins (⟨S²⟩ is 0.61, against 0.00 for a pure singlet), which makes B2GP-PLYP-D3(BJ) less sure.", "ωB97M-V": 3.58, "PBE0-D3(BJ)": 3.71, "r²SCAN-D4": 3.68, "B2GP-PLYP-D3(BJ)": 3.89}, {"member": "e⁻ + Zr(NH2)4 → Zr(NH2)3⁻ + NH2 (X = NH2, amido)", "ωB97M-V": 4.19, "PBE0-D3(BJ)": 4.07, "r²SCAN-D4": 4.03, "B2GP-PLYP-D3(BJ)": 4.06, "CCSD(T)": 3.95}, {"member": "e⁻ + Zr(NHMe)4 → Zr(NHMe)3⁻ + NHMe (X = NHMe, methylamido)", "ωB97M-V": 3.84, "PBE0-D3(BJ)": 3.7, "r²SCAN-D4": 3.63, "B2GP-PLYP-D3(BJ)": 3.79}, {"member": "e⁻ + Zr(NMe2)4 → Zr(NMe2)3⁻ + NMe2 (X = NMe2, dimethylamido)", "ωB97M-V": 3.71, "PBE0-D3(BJ)": 3.56, "r²SCAN-D4": 3.45, "B2GP-PLYP-D3(BJ)": 3.67}, {"member": "e⁻ + Zr(NEtMe)4 → Zr(NEtMe)3⁻ + NEtMe (X = NEtMe, ethylmethylamido)", "ωB97M-V": 3.74, "PBE0-D3(BJ)": 3.6, "r²SCAN-D4": 3.45, "B2GP-PLYP-D3(BJ)": 3.73}, {"member": "e⁻ + Zr(OH)4 → Zr(OH)3⁻ + OH (X = OH, hydroxo)", "ωB97M-V": 5.16, "PBE0-D3(BJ)": 5.01, "r²SCAN-D4": 5.06, "B2GP-PLYP-D3(BJ)": 5.12, "CCSD(T)": 5.04}, {"member": "e⁻ + Zr(OMe)4 → Zr(OMe)3⁻ + OCH3 (X = OMe, methoxo)", "ωB97M-V": 4.56, "PBE0-D3(BJ)": 4.44, "r²SCAN-D4": 4.43, "B2GP-PLYP-D3(BJ)": 4.61, "CCSD(T)": 4.53}, {"member": "e⁻ + Zr(OEt)4 → Zr(OEt)3⁻ + OEt (X = OEt, ethoxo)", "note": "OEt keeps 1 imaginary mode, of up to 64i cm⁻¹, which pushing the atoms that way didn't remove.", "ωB97M-V": 4.55, "PBE0-D3(BJ)": 4.43, "r²SCAN-D4": 4.4, "B2GP-PLYP-D3(BJ)": 4.63}, {"member": "e⁻ + Zr(OiPr)4 → Zr(OiPr)3⁻ + OiPr (X = OiPr, isopropoxo)", "ωB97M-V": 4.67, "PBE0-D3(BJ)": 4.58, "r²SCAN-D4": 4.52, "B2GP-PLYP-D3(BJ)": 4.76}, {"member": "e⁻ + Zr(OtBu)4 → Zr(OtBu)3⁻ + OtBu (X = OtBu, tert-butoxo)", "ωB97M-V": 4.72, "PBE0-D3(BJ)": 4.64, "r²SCAN-D4": 4.56, "B2GP-PLYP-D3(BJ)": 4.83}, {"member": "e⁻ + Zr(SH)4 → Zr(SH)3⁻ (rearranged) + SH (X = SH, sulfanyl)", "note": "Zr(SH)3⁻ has 1 stretched or broken S–H bond (3.35 Å) and 1 new Zr–H contact at a bonding distance (1.89 Å). So this value isn't comparable with an intact ion's.", "ωB97M-V": 0.47, "PBE0-D3(BJ)": 0.59, "r²SCAN-D4": 0.53, "B2GP-PLYP-D3(BJ)": 0.5, "CCSD(T)": 0.37}, {"member": "e⁻ + Zr(SMe)4 → Zr(SMe)3⁻ + SMe (X = SMe, methanethiolato)", "ωB97M-V": 2.64, "PBE0-D3(BJ)": 2.63, "r²SCAN-D4": 2.6, "B2GP-PLYP-D3(BJ)": 2.94}], "agreement": {"margin": 0.05, "all methods": {"on_each_member's_sign": {"agree": 21, "disagree": 0}, "on_each_pair's_order": {"agree": 192, "disagree": 10, "too_close_to_tell": 8}}, "PBE0-D3(BJ) against ωB97M-V": {"on_each_member's_sign": {"agree": 21, "disagree": 0}, "on_each_pair's_order": {"agree": 198, "disagree": 2, "too_close_to_tell": 10}, "mean_difference": -0.0352, "mean_absolute_difference_as_percent_of_the_mean_size": 3.6, "mean_absolute_difference_in_changes_between_members_as_percent_of_their_mean_size": 9.0}, "r²SCAN-D4 against ωB97M-V": {"on_each_member's_sign": {"agree": 21, "disagree": 0}, "on_each_pair's_order": {"agree": 193, "disagree": 7, "too_close_to_tell": 10}, "mean_difference": -0.0614, "mean_absolute_difference_as_percent_of_the_mean_size": 5.3, "mean_absolute_difference_in_changes_between_members_as_percent_of_their_mean_size": 12.5}, "B2GP-PLYP-D3(BJ) against ωB97M-V": {"on_each_member's_sign": {"agree": 21, "disagree": 0}, "on_each_pair's_order": {"agree": 196, "disagree": 7, "too_close_to_tell": 7}, "mean_difference": 0.0948, "mean_absolute_difference_as_percent_of_the_mean_size": 4.5, "mean_absolute_difference_in_changes_between_members_as_percent_of_their_mean_size": 13.3}, "CCSD(T) against ωB97M-V": {"on_each_member's_sign": {"agree": 12, "disagree": 0}, "on_each_pair's_order": {"agree": 63, "disagree": 1, "too_close_to_tell": 2}, "mean_difference": -0.0267, "mean_absolute_difference_as_percent_of_the_mean_size": 4.8, "mean_absolute_difference_in_changes_between_members_as_percent_of_their_mean_size": 9.9}}}]}